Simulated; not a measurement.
{"molecule": "HCOOMe", "what": "The cross section and rate for the ionisation of methyl formate by electrons, with its polarisability, in the gas", "formula": "C2H4O2", "smiles": "COC=O", "about": "Each species is calculated as one molecule in vacuum, in its lowest form found. Molecules are chosen to fill series, and some have never been made.", "series": ["The ions of esters, in the gas"], "method": {"structure": "The lowest form found of the neutral, a singlet, from starts that the learned potential OrbMol-v2 proposed. It was relaxed in ωB97X-D3(BJ), in PySCF.", "cross_section": "The binary-encounter-Bethe (BEB) model of Kim and Rudd (Phys. Rev. A 50, 3954), a formula with no fitted constant, on the binding and kinetic energies of Hartree–Fock orbitals from PySCF 2.15.1. Those are in def2-TZVP. The level with the largest share (99%) of the orbital that ωB97X-D3(BJ)'s ion lacks is moved to ωB97M-V's vertical ionisation energy, as is any that lies above that, and the others keep Hartree–Fock's energies, which are often too deep. The rates depend strongly on those levels, so they're rougher than the peak. It's the total over all the ions that a collision gives, but leaves out excitation followed by autoionisation. Orbitals of like energies are listed together.", "on_G₀W₀'s_levels": "The same sum, on ωB97X-D3(BJ)'s orbitals in that basis, with their binding energies from PySCF's G₀W₀ (density-fitted, by analytic continuation), and with no level moved. Each estimates a band of the photoelectron spectrum, without spin–orbit coupling, though beyond about 20 eV a real band often breaks up into satellites. Levels that DFT puts deeper than 40 eV only keep DFT's energies, and are marked so. A level's make-up is Löwdin's, in the free atoms' orbitals.", "dipole_and_polarisability": "ωB97M-V without its VV10 term, in PySCF, with all electrons in x2c-TZVPPall and diffuse functions. The polarisability is the electronic part alone, from the dipole in small static fields."}, "checks_against_measurements": ["On 13 measured peak cross sections of main-group molecules (etchants, CO2 and halides of Si, Ga, Ge and Sn), BEB on Hartree–Fock's levels is off by a mean of 1.54 Å² (20.6%), and it misses the limits that were set beforehand (20% in values, 50% in their differences, and 85% of those with the right sign). Its mean signed error is -9.8%, and its largest is 3.71 Å². Its differences between related molecules are 38% off, and 10 of the 11 that are clearly not zero have the right sign. On those 13, BEB on G₀W₀'s levels is off by 22.7%, and misses the limits too. On 7 more (alcohols, oxides of nitrogen and C2H2), which are too few to judge, the two are off by 12.5% and 20.6%, or 16.1% and 19.5% with a rough value for SiMe4.", "The rates, and the cross sections away from the peak, aren't checked.", "On 240 measured photoelectron bands up to 20 eV, of 50 small closed-shell molecules with no metal (matched in order), G₀W₀ is off by a mean of 0.24 eV (1.6%) and at most 1.0 eV, which passes the limit of 3% that was set beforehand. On 58 measured first bands of closed shells, many with heavy atoms, G₀W₀ is off by a mean of 0.15 eV (1.3%) and at most 0.5 eV, which passes the limit of 3% that was set beforehand. Radicals' aren't checked.", "On 16 measured polarisabilities (of hydrides, halides, three metallocenes and OsO4), ωB97M-V is off by a mean of 0.31 Å³ (3.6%), which passes the limit of 6% that was set beforehand, as do its trends. Its mean signed error is -2.2%, and its largest is 0.93 Å³. Its differences between related molecules are 11% off, and 23 of the 23 that are clearly not zero have the right sign."], "vertical_ionisation_energy_eV": {"ωB97M-V": 11.03, "PBE0-D3(BJ)": 10.92, "r²SCAN-D4": 10.82, "B2GP-PLYP-D3(BJ)": 11.12, "CCSD(T)": 11.15}, "Hartree–Fock_orbitals_[binding_eV,kinetic_eV,electrons]": [[12.7, 61.8, 2, "moved to the ionisation energy"], [12.8, 57.8, 2], [14.6, 49.8, 2], [15.1, 39.7, 2], [16.2, 43.3, 2], [18.4, 40.7, 2], [18.6, 62.4, 2], [20.1, 43.8, 2], [22.3, 48.6, 2], [26.9, 43.3, 2], [37.3, 76.4, 2], [40.0, 68.1, 2], [308.5, 436.1, 4], [560.1, 794.4, 4]], "BEB_cross_section_Å²": {"12 eV": 0.0657, "15 eV": 0.402, "20 eV": 1.55, "30 eV": 3.88, "50 eV": 6.23, "70 eV": 7.04, "100 eV": 7.22, "200 eV": 6.15, "500 eV": 3.81, "1000 eV": 2.36}, "its_peak": {"eV": 92, "Å²": 7.23}, "BEB_rate_coefficient_for_Maxwellian_electrons_m³_per_s": {"kT = 2 eV": {"value": 6.4e-17, "with_the_methods'_highest_and_lowest_ionisation_energies": [6.1e-17, 6.9e-17]}, "kT = 3 eV": {"value": 6.8e-16, "with_the_methods'_highest_and_lowest_ionisation_energies": [6.7e-16, 7.2e-16]}, "kT = 5 eV": {"value": 5.8e-15, "with_the_methods'_highest_and_lowest_ionisation_energies": [5.7e-15, 5.9e-15]}, "kT = 10 eV": {"value": 3.8e-14, "with_the_methods'_highest_and_lowest_ionisation_energies": [3.7e-14, 3.8e-14]}}, "on_G₀W₀'s_levels": {"G₀W₀_levels_[binding_eV,kinetic_eV,electrons,make-up]": [[11.3, 63.7, 2, "87% O 2p"], [11.8, 61.0, 2, "83% O 2p"], [13.5, 56.3, 2, "54% O 2p"], [14.5, 41.0, 2, "48% C 2p, 33% O 2p"], [15.3, 41.1, 2, "47% C 2p, 25% H 1s"], [16.7, 64.8, 2, "65% O 2p"], [16.9, 39.1, 2, "43% C 2p, 42% O 2p"], [18.4, 42.7, 2, "40% C 2p, 39% O 2p"], [20.3, 47.0, 2, "27% H 1s, 23% C 2p"], [24.3, 45.2, 2, "40% C 2s, 27% O 2p"], [32.0, 77.6, 2, "62% O 2s, 25% C 2p"], [34.3, 68.4, 2, "56% O 2s, 23% C 2s"], [282.2, 435.5, 4, "99% C 1s", "DFT's"], [523.6, 793.8, 4, "100% O 1s", "DFT's"]], "BEB_cross_section_Å²": {"12 eV": 0.0524, "15 eV": 0.518, "20 eV": 1.94, "30 eV": 4.54, "50 eV": 7.06, "70 eV": 7.87, "100 eV": 8.0, "200 eV": 6.75, "500 eV": 4.15, "1000 eV": 2.56}, "its_peak": {"eV": 89, "Å²": 8.03}, "BEB_rate_coefficient_for_Maxwellian_electrons_m³_per_s": {"kT = 2 eV": 7.6e-17, "kT = 3 eV": 8.3e-16, "kT = 5 eV": 6.9e-15, "kT = 10 eV": 4.4e-14}, "agreement": "Its first level, at 11.29 eV, is 2% above ωB97M-V's vertical ionisation energy. Its peak is 11% above that on Hartree–Fock's levels, and its rate at kT = 3 eV is 22% above theirs."}, "in_ωB97M-V": {"dipole_moment_D": 1.9, "mean_polarisability_Å³": 5.06}, "atoms_in_ωB97X-D3(BJ)_Å": "C 0.000 0.000 0.000; O 1.287 -0.602 -0.208; C 2.329 0.221 -0.056; O 2.265 1.383 0.231; H -0.726 -0.794 -0.161; H -0.155 0.814 -0.709; H -0.075 0.391 1.016; H 3.261 -0.332 -0.236", "run_times": ["ωB97X-D3(BJ) relaxations of a neutral species, with its vibrations, and its single points in four functionals and with spin–orbit coupling, and its ions at that structure, its Hartree–Fock orbitals and its dipole in small fields, in PySCF (8 atoms): 253 s on 4 vCPUs (Intel Xeon).", "ωB97X-D3(BJ) single points of a neutral and its cation, with the neutral's Hartree–Fock orbitals and G0W0 levels, in PySCF (8 atoms): 22 s on 4 vCPUs (AMD EPYC)."]}